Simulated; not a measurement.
{"property": "formation energy and charge levels of a defect in a 2D semiconductor or insulator", "host": "monolayer MoTe₂ (2H)", "formula": "MoTe2", "defect": "an interstitial of H inside the layer", "symbol": "H_i", "series": ["Interstitials in monolayer MoTe₂, with what is put in changing", "Monolayers with H as an interstitial, with the host changing"], "method": "Plane-wave PAW DFT in our DFT code, on a free-standing monolayer that repeats only in its plane, with no symmetry and no vibrations. r²SCAN+rVV10 made 100 rough relaxations in a cell of 36 sites at one k-point, from different sites, remade bonds, random moves and net spins, and from the lowest neutral shapes among 120 relaxations in the learned potential PET-MAD and in another. r²SCAN+rVV10 relaxed the lowest few at each charge in the main cell of 108 sites at Γ, and HSE06, which has no dispersion here, relaxed the lowest few of those, and each charge's shape at the next. r²SCAN+rVV10 also tried HSE06's lowest. rev-vdW-DF2 relaxed only r²SCAN+rVV10's lowest, or failing that HSE06's. Each of these three functionals has its own lattice, which is held. Forces were brought under 0.025 eV/Å. The charges from −2 to +2 were tried. The screened hybrid is a single point on HSE06's structure. It is r²SCAN with a share of exact exchange that follows the sheet's calculated screening, from 5% at short range to 100% at long range. Spin–orbit coupling is only in the values that name it, which are single points with any moment along the normal. Each listed charge's lowest state in the main cell was tested by our DFT code's search for lower electronic states. A charged cell is corrected to a lone defect by our own form of the dielectric-slab correction (after Komsa and others, Phys. Rev. X 4, 031044), with r²SCAN+rVV10's static polarisabilities and the far atoms' potentials.", "lab_check_and_known_error": "This kind missed its lab check for levels, sites and ionisation energies, and passed it for the type of doping. The levels were measured by tunnelling in Mo and W dichalcogenides on substrates, while these sheets are free, and are themselves uncertain by 0.1 to 0.35 eV. With spin–orbit shifts added, HSE06's one-electron levels missed 21 measured depths by 0.30 eV on average (14% of the gap, against a mark of 10%), mostly by being shallower, and ordered 87% of clearly different pairs rightly. Its charge transition levels missed 12 by 0.29 eV (15%), the screened hybrid's by 0.27 (14%), and both ordered only 55% rightly. HSE06 had the measured type of doping in 24 of 26 cases, and the site, shape or spin in 10 of 14, some of them measured on thicker crystals, and two hosts' ionisation energies missed by 3% on average. Before doubtful measurements were set aside those were 25 of 29, 10 of 15 and, for three hosts, 6%. No formation energy was checked against a measurement. In r²SCAN+rVV10, and mostly in Mo and W dichalcogenides, a cell about twice as large moved formation energies and levels by 0.02 eV on average (under 1% of the mean energy or gap), though a shallow carrier's can move by 0.2. In that functional VASP repeated 49 formation energies to 0.02 eV on average (0.7% of their mean size), and 99 levels to under 0.01 eV (0.3% of the gap). In 59 cases from across this kind, a search with three times the starts found an HSE06 state that was over 0.1 eV lower (4% of a typical gap) at 10 of 195 charges, by up to 0.85 eV, though at none in a Mo or W dichalcogenide.", "definitions": "A defect counts as named while its guests stay near their sites and no other atom leaves its own by most of a bond. Other defects of the same atoms, such as swaps, weren't searched in full. Charge transition levels are thermodynamic, between the lowest shapes and spins found at each charge, and include the weakly screened energy of charging a sheet in vacuum. Of the band gaps, only the screened hybrid's and G₀W₀'s have that energy too, so a level just beyond another method's edge (a negative depth) can be inside a free sheet's gap. The screened hybrid's depths can be a few tenths of an eV too large, as its gap is mostly wider than G₀W₀'s and lacks spin–orbit coupling. A substrate or a dielectric would narrow the gap, and make donors and acceptors shallower. A carrier spreads over the cell if its mean weight on the outer half of the atoms is over 60% of that on all. A charge that is only such a carrier isn't counted, and a method that doesn't hold a charge has no value for its levels. A defect that is positive at mid-gap acts as a donor, and one that is negative as an acceptor, while a neutral one may still be a deep trap. There two charges are given where a level lies within 0.1 eV, and a neutral defect's spread carrier counts as given up. The screening length is 2π times the in-plane polarisability. One-electron levels are Kohn–Sham eigenvalues above that method's valence band, aligned by the far atoms with no charge correction. They're among the ten bands on either side of the last filled one, less those that spread over the cell. Without spin or spin–orbit coupling each holds two electrons. HSE06's solid reservoirs have r²SCAN+rVV10's cells, which are scaled to its own minimum unless they hold layers, chains or molecules. In a limit that is rich in one of the host's elements, the monolayer sets the other's, and no further compound is considered. A method in which the monolayer is unstable against its elements has no such limits. Heights count from the bent sheet, and nearest atoms are in Å from the defect's middle, with z along the normal. Moments are Hirshfeld's. A small v is a vacancy.", "notes": ["H_i(-1) is counted, in r²SCAN+rVV10 and the runs that start from it, with a net spin of 0 μB and another shape. There: One H lies in the sheet's middle plane, leaning from its nearest atom, with 1 Mo at 1.66 Å.", "H_i(-1) has another spin within 0.05 eV in HSE06, so its spin is undecided.", "H_i(-1) has opposed moments in HSE06, which favours them, so it may be a broken-symmetry stand-in for the true spin state. Its largest moment is 0.9 μB there, and 0.7 in r²SCAN+rVV10.", "H_i(-1) ended with other moments in rev-vdW-DF2 than it started with.", "At the charge +2, r²SCAN+rVV10 didn't hold a further hole at the defect.", "In HSE06 the level to the charge -2 lies well inside the conduction band, and isn't listed."], "host_values": {"lattice_constants_Å": {"HSE06": [3.512], "r²SCAN+rVV10": [3.54], "rev-vdW-DF2": [3.538]}, "bonds_in_HSE06_Å": {"Mo–Te": [2.7]}, "band_gap_eV": {"HSE06": 1.57, "screened hybrid": 1.9, "r²SCAN+rVV10": 1.17, "rev-vdW-DF2": 1.11, "r²SCAN+rVV10 with spin–orbit coupling": 1.04, "G₀W₀ from r²SCAN, on HSE06's structure": 1.67}, "valence_band_from_the_vacuum_eV": {"HSE06": -5.22, "screened hybrid": -5.4, "r²SCAN+rVV10": -5.08, "rev-vdW-DF2": -5.08, "r²SCAN+rVV10 with spin–orbit coupling": -4.95}, "static_screening_length_in_r²SCAN+rVV10_Å": 67.6, "carriers_trapped_by_the_perfect_sheet": {"about": "In the same cells and methods, the sheet with no defect was searched for a pair of holes or of electrons that traps itself, from joined atoms and broken bonds, and in HSE06 for a single carrier, from a few distortions. A positive depth means that they are lower trapped than in the band, and a negative one that the state is metastable. No barrier to trapping was calculated, and none of this was checked against a measurement.", "states": [{"carriers": "an electron", "structure_in_HSE06": "No bond is made or broken. The largest moment is 0.78 μB, on Mo.", "transition": "(0/-1)", "below_the_conduction_band_eV": {"HSE06": -0.06, "screened hybrid": 0.02}}, {"carriers": "two electrons", "structure_in_HSE06": "No bond is made or broken. The largest moment is 0.80 μB, on Mo.", "transition": "(0/-2)", "below_the_conduction_band_eV": {"HSE06": -0.33, "screened hybrid": -0.24}}]}, "formation_energy_eV_per_formula_unit": {"HSE06": -1.0, "r²SCAN+rVV10": -0.66, "rev-vdW-DF2": -0.53}}, "formation_energy_when_neutral_eV": {"from H₂ gas": {"HSE06": 0.65, "r²SCAN+rVV10": 0.7, "rev-vdW-DF2": 0.77}}, "energy_released_as_the_free_neutral_atom_joins_the_sheet_eV": {"HSE06": 1.61, "r²SCAN+rVV10": 1.64, "rev-vdW-DF2": 1.66}, "charge_with_the_Fermi_level_at_mid_gap": {"HSE06": "+1 or 0", "screened hybrid": "+1", "r²SCAN+rVV10": "+1", "rev-vdW-DF2": "+1"}, "charges_stable_within_the_gap": {"HSE06": [1, 0, -1], "screened hybrid": [1, 0, -1]}, "charge_transition_levels": [{"transition": "(+1/0)", "from_the_vacuum_eV": {"HSE06": -4.38, "screened hybrid": -4.31, "r²SCAN+rVV10": -4.36, "rev-vdW-DF2": -4.3, "r²SCAN+rVV10 with spin–orbit coupling": -4.34}, "above_the_valence_band_eV": {"HSE06": 0.83, "screened hybrid": 1.09, "r²SCAN+rVV10": 0.72, "rev-vdW-DF2": 0.78, "r²SCAN+rVV10 with spin–orbit coupling": 0.6}, "below_the_conduction_band_eV": {"HSE06": 0.74, "screened hybrid": 0.81, "r²SCAN+rVV10": 0.46, "rev-vdW-DF2": 0.33, "r²SCAN+rVV10 with spin–orbit coupling": 0.44}}, {"transition": "(0/-1)", "caution": "Some of these results are doubtful; see the notes after them.", "from_the_vacuum_eV": {"HSE06": -3.8, "screened hybrid": -3.71, "r²SCAN+rVV10": -3.79, "rev-vdW-DF2": -3.82, "r²SCAN+rVV10 with spin–orbit coupling": -3.77}, "above_the_valence_band_eV": {"HSE06": 1.42, "screened hybrid": 1.69, "r²SCAN+rVV10": 1.29, "rev-vdW-DF2": 1.26, "r²SCAN+rVV10 with spin–orbit coupling": 1.17}, "below_the_conduction_band_eV": {"HSE06": 0.15, "screened hybrid": 0.22, "r²SCAN+rVV10": -0.12, "rev-vdW-DF2": -0.15, "r²SCAN+rVV10 with spin–orbit coupling": -0.14}, "notes_on_the_results": {"caution": ["In the screened hybrid the perfect sheet's own level for trapped electrons is deeper than this one or within 0.2 eV of it, so in this step the defect holds them little better, if at all. At the charge -1, r²SCAN+rVV10 has another shape or spin than HSE06, and rev-vdW-DF2 starts from that."]}}], "agreement_of_the_methods": "HSE06, r²SCAN+rVV10 and rev-vdW-DF2 agree on the sign of the formation energy from the elements, and span 0.12 eV, or 16% of the largest. HSE06, screened hybrid, r²SCAN+rVV10 and rev-vdW-DF2 agree on its charge at mid-gap, though a level lies close to there. From the vacuum, the 4 functionals' (+1/0) levels span 0.08 eV, or 5% of HSE06's gap. From the vacuum, the 4 functionals' (0/-1) levels span 0.11 eV, or 7% of HSE06's gap.", "states": [{"charge": 1, "method": "HSE06", "net_spin_μB": 0, "structure": "One H lies in the sheet's middle plane, in a hollow, with 3 Mo at 1.99 Å.", "Bader_charges_e": ["H -0.36"], "one_electron_levels_in_the_gap_eV": {"HSE06": [], "r²SCAN+rVV10 with spin–orbit coupling": []}, "charge_correction_eV": 0.65, "nearest_atoms": ["H 0.00 0.00 0.00", "Mo 1.72 -0.99 0.00", "Mo 0.00 1.99 0.00", "Mo -1.73 -1.00 -0.01", "Te -1.78 1.03 -1.82", "Te 0.00 -2.06 -1.82", "Te -1.78 1.03 1.81", "Te 1.79 1.03 -1.82", "Te 0.00 -2.06 1.82", "Te 1.78 1.03 1.82", "Mo 0.00 -4.06 0.00", "Mo 3.51 2.03 0.00", "Mo -3.52 2.03 0.00"]}, {"charge": 0, "method": "HSE06", "net_spin_μB": 1, "structure": "One H lies in the sheet's middle plane, bridging two atoms, with 2 Mo at 1.87 Å.", "largest_moments_μB": ["Mo 0.94", "Mo 0.14", "Mo 0.13", "Mo -0.07", "Mo -0.07"], "Bader_charges_e": ["H -0.31"], "one_electron_levels_in_the_gap_eV": {"HSE06": ["0.26: up, filled, 66% on Mo, 30% on Te, 5% on H"], "r²SCAN+rVV10 with spin–orbit coupling": ["0.37: filled"]}, "nearest_atoms": ["H 0.00 0.00 0.00", "Mo -1.55 -1.05 0.00", "Mo 0.14 1.87 0.00", "Mo 2.26 -1.30 0.00", "Te -1.59 0.92 -1.86", "Te -1.59 0.92 1.86", "Te 0.30 -2.14 -1.74", "Te 2.00 0.82 -1.74", "Te 0.30 -2.14 1.74", "Te 2.00 0.82 1.74", "Mo -3.29 1.90 0.00"], "next_states_found": [{"higher_by_eV": {"HSE06": 0.12}, "net_spin_μB": 1, "structure": "One H lies in the sheet's middle plane, in a hollow, with 3 Mo at 1.96 (×2) and 2.00 Å. Its moments are opposed (a broken-symmetry state), so this isn't a true gap between multiplets."}]}, {"charge": -1, "method": "HSE06", "net_spin_μB": 2, "structure": "One H lies in the sheet's middle plane, bridging two atoms, with 2 Mo at 1.82 and 1.87 Å.", "largest_moments_μB": ["Mo 0.94", "Mo 0.84", "Mo 0.78", "Mo -0.52", "Mo -0.14", "Mo -0.12", "Mo 0.10"], "Bader_charges_e": ["H -0.32"], "one_electron_levels_in_the_gap_eV": {"HSE06": ["0.19: up, filled, 68% on Mo, 28% on Te", "0.58: up, filled, 69% on Mo, 30% on Te", "0.19: down, filled, 69% on Mo, 30% on Te"], "r²SCAN+rVV10 with spin–orbit coupling": ["0.44 (×2): filled"]}, "charge_correction_eV": 0.64, "nearest_atoms": ["H 0.00 0.00 0.00", "Mo -1.52 -1.01 0.00", "Mo 0.05 1.87 0.00", "Mo 2.33 -1.25 0.00", "Te -1.58 0.94 1.90", "Te -1.58 0.94 -1.90", "Te 0.36 -2.07 1.74", "Te 0.36 -2.07 -1.73", "Te 2.07 0.93 1.68", "Te 2.07 0.93 -1.68", "Mo -3.24 1.93 0.00", "Mo 0.34 -4.15 0.00"], "next_states_found": [{"higher_by_eV": {"HSE06": 0.01}, "net_spin_μB": 2, "structure": "One H lies in the sheet's middle plane, leaning from its nearest atom, with 1 Mo at 1.67 Å."}, {"higher_by_eV": {"HSE06": 0.02}, "net_spin_μB": 0, "structure": "One H lies in the sheet's middle plane, leaning from its nearest atom, with 1 Mo at 1.65 Å. Its moments are opposed (a broken-symmetry state), so this isn't a true gap between multiplets."}]}], "lowest_neutral_shapes_of_the_search": [{"method": "r²SCAN+rVV10, roughly, in the small cell", "above_the_lowest_eV": 0.0, "net_spin_μB": 1, "structure": "One H lies in the sheet's middle plane, bridging two atoms, with 2 Mo at 1.86 and 1.90 Å."}, {"method": "r²SCAN+rVV10, roughly, in the small cell", "above_the_lowest_eV": 0.07, "net_spin_μB": 1, "structure": "One H lies in the sheet's middle plane, in a hollow, with 3 Mo at 1.98 Å."}, {"method": "r²SCAN+rVV10, roughly, in the small cell", "above_the_lowest_eV": 2.0, "net_spin_μB": 1, "structure": "One Mo lies 0.09 Å from the sheet's middle plane, in a hollow, with 2 Mo at 2.60 and 2.62 Å and 6 Te at 2.69 (×4), 2.88 and 2.92 Å. One H lies in the sheet's middle plane, bridging two atoms, with 2 Mo at 1.89 and 1.91 Å. A site of Mo is empty, and around it Te–Te is 3.49, 3.56 (×2), 3.59, 3.63, 3.66 (×2), 3.68 and 3.89 Å, against 3.54 and 3.59 Å in the perfect sheet."}], "run_times": ["r²SCAN+rVV10 single point in our DFT code (36 atoms): 14 s on 4 vCPUs (AMD EPYC).", "r²SCAN+rVV10 rough relaxations of the search, up to eight in turn, in our DFT code, 22 runs (37 atoms): 62 to 2,753 s each on 4 vCPUs (AMD EPYC, Intel Xeon).", "relaxations with a learned potential, and not DFT (37 atoms): 5 s on one shared H100.", "relaxations with the learned potential PET-MAD, and not DFT (37 atoms): 77 s on 16 vCPUs (AMD EPYC).", "r²SCAN+rVV10 single point in our DFT code, 6 runs (108 to 109 atoms): 46 to 225 s each on 16 vCPUs (AMD EPYC).", "r²SCAN+rVV10 relaxation in our DFT code, 10 runs (109 atoms): 124 to 1,995 s each on 16 vCPUs (AMD EPYC, Intel Xeon).", "HSE06 single point in our DFT code (108 atoms): 408 s on 16 vCPUs (AMD EPYC).", "HSE06 relaxation in our DFT code, 10 runs (109 atoms): 16 to 47 s each on one H200.", "HSE06 relaxation in our DFT code, 5 runs (109 atoms): 36 to 52 s each on one H100.", "HSE06 search for a lower electronic state in our DFT code, 3 runs (109 atoms): 71 to 90 s each on one H200.", "r²SCAN+rVV10 search for a lower electronic state in our DFT code, 7 runs (109 atoms): 647 to 1,678 s each on 16 vCPUs (AMD EPYC, Intel Xeon).", "screened hybrid single point in our DFT code (108 atoms): 43 s on one H200.", "screened hybrid single point with a search for a lower electronic state in our DFT code, 3 runs (109 atoms): 61 to 178 s each on one H200.", "rev-vdW-DF2 single point in our DFT code (108 atoms): 52 s on 16 vCPUs (AMD EPYC).", "rev-vdW-DF2 relaxation with a search for a lower electronic state in our DFT code, 4 runs (109 atoms): 175 to 781 s each on 16 vCPUs (AMD EPYC, Intel Xeon).", "r²SCAN+rVV10 spin–orbit single point in our DFT code (108 atoms): 17 s on one H100.", "r²SCAN+rVV10 spin–orbit single point with a search for a lower electronic state in our DFT code, 2 runs (109 atoms): 23 to 68 s each on one H200.", "HSE06 search for a lower electronic state in our DFT code, 2 runs (109 atoms): 78 to 84 s each on one H100.", "r²SCAN+rVV10 spin–orbit single point with a search for a lower electronic state in our DFT code (109 atoms): 77 s on one H100.", "screened hybrid single point with a search for a lower electronic state in our DFT code (109 atoms): 13,001 s on 32 vCPUs (Intel Xeon).", "r²SCAN+rVV10 spin–orbit single point with a search for a lower electronic state in our DFT code, in which at least one calculation stopped for want of memory (109 atoms): 5,922 s on 32 vCPUs (Intel Xeon).", "r²SCAN+rVV10 spin–orbit single point with a search for a lower electronic state in our DFT code (109 atoms): 4,648 s on 60 vCPUs (Intel Xeon)."]}